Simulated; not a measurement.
{"film": "amorphous In–Ga oxide (In:Ga = 1:5)", "defect": "one added F", "series": "Added F atoms in amorphous In–Ga oxide (In:Ga = 1:5), from site to site", "method": "Plane-wave PAW DFT in our DFT code, at the one k-point (¼, ¼, ¼) and at the film's own fixed lattice. r²SCAN found the structures, with the middle of a smooth cutoff at 330 eV in the searches and then at 540 eV. HSE06, DD-PBE0 and HISS are single points at those structures, at 510 eV. DD-PBE0 has 1/ε∞ = 0.298 of exact exchange, by the film's calculated ε∞, and HISS is a double range-separated hybrid. An even number of electrons was relaxed without spin, and then tested for a lower magnetic state in r²SCAN, but not in the hybrids. \"HSE06, relaxed\" is no single point, but has each structure converged again in HSE06. At each charge DFT relaxed starting structures about the site. Where a first round of those gave a form of the wanted sort, with an even number of electrons, a learned potential proposed more. The lowest form of that sort was taken, which needn't be the lowest in the cell. Where hops were searched, it then settled, step by step, into any lower minimum that it reaches with its charge kept, either over less than 0.2 eV or, if that minimum is no hop away, by a way no higher than its lowest hop. The film wasn't annealed about it. Only the ion F⁻ was searched, between the film's atoms or in the place of an O that it pushes out. The first starts lay within about 3.5 Å of the chosen O, and were followed wherever they relaxed to. A formation energy has the Fermi level at the same method's conduction edge, counts F from ½F₂ at rest, and has Kumagai and Oba's correction for a charge's images. The edges are from a 2×2×2 mesh through Γ. Electrons that spread over more than a quarter of the atoms are the band's, and give no value. Atoms' charges and spins, lengths and harmonic wavenumbers are r²SCAN's, the last with all but the defect's own atoms held. A free energy adds the ideal gases, those atoms' modes and an O₂'s spin states, less the chosen O's three modes for each O of the film that those atoms include or replace, and no other change in the film's vibrations or edges. To see whether the glass itself had relaxed, each of r²SCAN's forms was undone and relaxed, which can miss a gain. A form one hop away wasn't, and may include one. It's the end of a hop that was recorded, and others may end lower. In, Ga and Zn count as bonded to O, F or N within 2.65, 2.35 and 2.5 Å, and to Cl within 0.35 more. Two anions are bonded within 2.1 Å, or 2.3 with Cl. A metal's count of O leaves out an added O₂. Its bond to O is broken or made if it passes that length by 0.15 Å on both sides. Coordinates are in Å from the middle of the defect's anions, or from the O that has most of a lone hole, as are a form's distances to the chosen site and to other forms. The film's change leaves out any atom that is added or taken out, with its bonds.", "film's_making": "The film is modelled by 8 cubic, periodic and stoichiometric cells of 180 atoms, with no surface and no hydrogen of their own. A learned potential cooled each from a melt, at 10 K/ps from 1,900 to 700 K, at no pressure. r²SCAN relaxed the cells to zero pressure, though a cube keeps a shear stress of about 1 GPa, and aged them: it put a vacancy (neutral, and +2) or a proton at each O, or a hydride beside each metal atom, relaxed, undid that and relaxed again, and kept any form that was over 0.04 eV lower with no O–O or metal–metal bond. A wider search can still find lower ones. A sputtered or ALD film isn't made so, and its structure may differ.", "known_errors": "At 30 sites of ten such defects in three compositions, r²SCAN's search was repeated with up to twice the starts and other random shakes. Of their 55 forms, 51 kept their energy within 0.05 eV. The other four differed by 0.3 to 0.5 eV (20 to 35% of r²SCAN's mean gap), two each way, so a search can miss a lower form. In cells four times as large, relaxed again in r²SCAN at the lower cutoff and with no new search, 55 formation energies moved by 0.13 eV, and 39 levels by 0.12 (root mean squares; both about 9% of that gap). Those of charged added O, of two holes and of two trapped electrons moved by up to 0.5. At the same structures, 16 r²SCAN levels differed in VASP by 0.04 eV, and 47 formation energies by 0.08 (root mean squares; 3 and 6% of that gap).", "lab_check": "No energy or level of this defect in an amorphous film was compared with a measurement, so those and their trends with composition are unchecked. In crystals, the enthalpies of making ZnF₂ and GaF₃ from their metals' oxides and F₂, with O₂ given off, were compared with measured ones, at 298 K and with r²SCAN's harmonic modes. HSE06's were 2.5% off (0.05 eV for each F; a root mean square), within our bar of 0.2 eV, r²SCAN's and DD-PBE0's 3%, and HISS's 6%. HSE06's gap of amorphous InGaZnO₄ is 21% under measured ones, and DD-PBE0's and HISS's are 8 to 9% over.", "cell": {"atoms": "In12 Ga60 O108", "side_Å": 12.98, "film's_density_g/cm³": 5.5}, "site": "cell 8, site 93, an O that was chosen at random, apart from its cell's others", "cell's_gap_eV": {"r²SCAN": 1.92, "HSE06": 3.04, "DD-PBE0": 4.22, "HISS": 4.04, "HSE06, relaxed": 3.08}, "calculated_static_permittivity_in_the_correction": 11.8, "charges": [{"charge": "−1", "starting_structures": "45", "it_is": "a fluoride ion", "its_anions": [{"atom": "F", "its_metals_(and_how_many_O_each_has)": "Ga at 2.00 Å (5 O), In at 2.22 Å (5 O)", "Bader_charge_e": -0.8}], "from_the_chosen_site_Å": 5.35, "film's_change": {"furthest_move": "O by 0.65 Å", "move_over_0.5_Å": "1 O"}, "atoms_within_3.5_Å_xyz": "F 0.00 0.00 0.00; Ga 1.06 -1.13 1.27; In -0.82 -1.44 -1.48; O 0.29 -2.45 0.04; O -1.02 2.24 0.49; O -0.95 -0.60 2.31; O 2.55 -0.57 0.07; Ga -1.61 1.11 1.75; O -1.83 0.45 -2.03; Ga -1.29 2.13 -1.38; O 1.27 -0.98 -2.56; O 1.54 0.24 2.62; O 0.25 2.09 -2.48; O 2.25 2.53 -0.16; O -2.97 -1.57 -0.77", "its_own_atoms'_wavenumbers_cm⁻¹": [394, 291, 227], "formation_energy_eV": {"r²SCAN": -3.15, "HSE06": -3.18, "DD-PBE0": -3.78, "HISS": -3.93, "HSE06, relaxed": -3.2}, "of_which_the_images'_correction_in_r²SCAN_eV": 0.11, "to_add_for_a_free_energy_eV": {"against": "1 bar of F₂", "100 °C": 0.33, "250 °C": 0.46}}], "note_on_the_runs": "A run of rough relaxations has up to four, with the time of all and the steps of the longest.", "run_times": ["rough r²SCAN relaxations of a search, in our DFT code, 13 runs (180 to 181 atoms): 97 to 2,122 s each on 4 vCPUs (AMD EPYC, Intel Xeon).", "relaxations with a learned potential, and not DFT (181 atoms): 7 s on one shared H100.", "r²SCAN relaxation and single point, in our DFT code, 2 runs (180 to 181 atoms): 692 to 702 s each on 8 vCPUs (Intel Xeon).", "single points in HSE06, DD-PBE0, HISS, with the search for lower states, in our DFT code, 2 runs (180 to 181 atoms): 40 to 41 s each on one H100.", "HSE06 relaxation and single point, in our DFT code, 2 runs (180 to 181 atoms): 22 to 28 s each on one H100.", "r²SCAN force constants by finite differences, in our DFT code, 2 runs (180 to 181 atoms): 219 to 413 s each on 8 vCPUs (AMD EPYC, Intel Xeon).", "the molecule F₂ in each method, with its modes, in our DFT code (2 atoms): 280 s on 8 vCPUs (Intel Xeon).", "rough r²SCAN relaxations of a search, in our DFT code (180 atoms): 34 s on 8 vCPUs (AMD EPYC).", "single points in r²SCAN, HSE06, DD-PBE0, HISS, with the search for lower states, in our DFT code (180 atoms): 133 s on one H100.", "single points in HSE06, with the search for lower states, in our DFT code (180 atoms): 40 s on one H100."]}